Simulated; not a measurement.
{"film": "silicon-rich hydrogenated amorphous silicon nitride (SiN:H) with 13% H", "gas": "HF", "method": "Plane-wave PAW DFT in VASP 6.6.1, at Γ, in fixed periodic cells with one neutral molecule or atom of the gas. The learned potential PET-MAD-S 1.6, with D3, proposed the sites and paths, and chose the optimiser's steps. Any structure here was then relaxed on r²SCAN+rVV10's own forces, with a cutoff of 400 eV and VASP's standard PAW datasets for most non-metals. Those settings also gave the vibrations, and leave multiple bonds such as N₂'s about 1% too long. Energies are single points at those structures, with more accurate datasets and a cutoff of 600 eV, in r²SCAN+rVV10, rev-vdW-DF2, PBE0-D3(BJ) and r²SCAN. The last lacks long-range dispersion, and any of them may prefer another site or path than the first's. Spin is assumed to be absent. Energies have no zero-point or thermal term, unless they say so.", "cells": "The film is modelled by 5 periodic cells, with no surface, which were chosen from 12 for a low energy and a wide gap. Each was built from chosen groups, with no dangling bond, by Wooten, Winer and Weaire's bond switching on our own rough springs, at a chosen 2.6 g/cm³, so its chemistry is assumed, and a deposited film has more defects. The learned potential PET-MAD-S 1.6 then relaxed each, with or without a brief anneal, and kept whichever of 50 or more local disturbances lowered it, and r²SCAN+rVV10 relaxed it to zero stress. This case tried 5 of them, with their atoms relaxed again in VASP.", "check_against_measurements": "This case has no verdict of its own. r²SCAN+rVV10's medians, with zero-point energy, were compared with measurements by marks that were set beforehand. Plain, melt-quenched amorphous SiO₂ passes, against silica glass. For He, Ne, H₂, O₂, Ar and N₂ the barriers to diffusion are off by 0.11 eV (14%) on average, and the permeabilities, at 200 to 1,000 °C, by a factor of 5. With Kr too, the permeabilities' activation energies are off by 0.16 eV (19%). Ar's barriers are too high, and O₂'s and N₂'s too low. SiO₂ of ordinary density that was built by bond switching is too open: its permeabilities are about 30 times too high, and their activation energies just miss their mark of 25%. A looser set of four barriers to diffusion, whose real films may differ from these cells, is off by 44%, and misses its mark of 35%. He's in amorphous ZrSiO₄ is within 1%, and water's is too low by under 10% in SiO₂ and by about a quarter in porous SiCOH, but H₂'s in hydrogenated carbon is six times too high. Against membranes that probably have pores or defects, with no mark, the activation energies of He and H₂ in SiC:H are six to eight times too high, and in the most methylated SiCOH, He's is about 20% too high and CO₂'s a third of the measured one. So a deposited film may pass a gas far more easily than these cells do.", "known_errors": "These are of the barrier to permeation in r²SCAN+rVV10, with percentages of the values' mean size. A case's cells scatter by 0.42 eV (37%) on average, as a standard deviation, so a median of five is itself rough. In cells of 22 films, nearly all of light elements, eight k-points or single points in a second code (our DFT code) each moved it by under 0.01 eV (under 1%) on average. Relaxing at the final settings moved it by 0.02 eV (1%), mostly through one cell that fell by a fifth. In the learned potential, eight copies of the cell with one molecule lowered it by 0.04 eV (3%) on average, and by up to 0.12 eV, in the 20 that converged. A harder search from another seed gave the same value, to 0.03 eV, in 24 of 28 cells, a lower one in two, a higher one in one, and no path in one. ", "film_alone": {"atoms_in_a_cell": {"Si": 52, "N": 56, "H": 16}, "density_g_per_cm3": 2.62, "median_gap_at_Γ_eV": {"r²SCAN+rVV10": 2.65, "rev-vdW-DF2": 2.35, "PBE0-D3(BJ)": 4.08, "r²SCAN": 2.67}}, "definitions": "A cell's path is the lowest that was found on which the gas can go on without end, in any one direction, through the periodic film. A window is a narrow place between two voids, and a top is a maximum of the energy along a path. The barrier to permeation is the highest top's energy minus the free gas's, and is negative where the whole path lies below that. The barrier to diffusion is that top's energy minus the cell's lowest site's, for a gas that has come to equilibrium among the sites. The gas has to stay whole, with no new covalent bond, though it may bind to a metal's ion, and H₂O, NH₃, HF and H₂ to any cation. Nothing here includes pinholes, cracks, grain boundaries, pores wider than a cell or transport after a reaction, any of which can carry far more in a real film.", "cells_with_a_value": 0, "doubts": ["Some of these results are doubtful; see the notes after them."], "notes_on_the_results": {"doubts": ["The gas broke up or bonded to the film in 220 of the learned potential's 874 relaxations to a site. Those runs are left out. Many starts force it into tight places, so that share isn't a likelihood. Such a reaction could hold it more tightly, or carry it through in another form. A path also has to go round any hop in which it reacts, which can make the barrier far higher.", "There is no value in cells 1, 2, 3, 4 and 5. The learned potential found no endless path on which the gas that it was shown stays whole, so DFT had none to try."]}, "run_times": ["r²SCAN+rVV10 relaxation and vibrations of the free gas, in VASP (2 atoms): 341 s on 16 vCPUs (Intel Xeon).", "single points in r²SCAN+rVV10, then rev-vdW-DF2, then r²SCAN, then PBE0-D3(BJ), in VASP, 11 runs (2 to 126 atoms): 238 to 1,859 s each on 16 vCPUs (AMD EPYC, Intel Xeon).", "r²SCAN+rVV10 relaxation of the film alone, in VASP, 6 runs (124 atoms): 188 to 286 s each on 16 vCPUs (AMD EPYC, Intel Xeon).", "the search for sites and paths with the learned potential PET-MAD-S 1.6, 5 runs (126 atoms): 1,169 to 1,716 s each on 16 vCPUs (AMD EPYC, Intel Xeon).", "r²SCAN+rVV10 relaxation of the gas at a site, in VASP, 16 runs (126 atoms): 144 to 638 s each on 16 vCPUs (AMD EPYC, Intel Xeon).", "single points in r²SCAN+rVV10, in VASP, 5 runs (124 atoms): 211 to 336 s each on 16 vCPUs (AMD EPYC, Intel Xeon).", "r²SCAN+rVV10 vibrations of the gas in the held film, in VASP, 5 runs (126 atoms): 682 to 901 s each on 16 vCPUs (AMD EPYC, Intel Xeon)."]}